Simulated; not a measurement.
{"formula": "IrCu2", "space_group": "P-3m1", "property": "optical response and colour of a metal", "method": {"name": "r²SCAN", "program": "dft", "known_error": "In our tests on 21 metals, its reflectance near 633 nm missed the measured one by 4 percentage points in the median, but by 19 to 28 in copper, TiN and AuAl₂, and in an earlier test by 38 in VN."}, "notes": ["The spectrum is that of independent particles, without local fields or spin–orbit coupling. The free electrons' damping isn't calculated, but taken as 0.1 eV. The transitions between bands are smeared by 0.1 eV, and their lifetimes, which would smooth peaks and dips, are left out.", "A reflectance is a flat surface's at normal incidence, and the colour is that of its mirror reflection in daylight. They and ε are means over polarisations. The film is free-standing and has that mean ε, and the sunlight is AM1.5G. The sphere is far smaller than the wavelength, and a value for a range is a mean over photon energy.", "r²SCAN puts the filled d bands of Cu too high, so any transitions from them begin too low, in a true metal by some tenths of an eV.", "The lowest plasmon is taken as the first energy at which ε₁ rises through zero with an ε₂ under 2, or under 5 if that zero is sharp. The strongest peak of energy loss can lie far higher. Over 8 eV ε₁ often grazes zero, so the plasmon can be many eV wide, and another zero could have counted. Its energy hasn't been tested against measurement."], "values": {"unscreened_plasma_energy_of_free_electrons_eV": 6.74, "least_unscreened_plasma_energy_over_polarisations_eV": 6.13, "polarisation_of_plasmon_and_onset": "across c", "lowest_plasmon_eV": 20.2, "interband_onset_eV": null, "reflectance_percent": {"450 nm": 61, "550 nm": 67, "633 nm": 69, "650 nm": 68}, "permittivity_at_633_nm": {"ε1": -13, "ε2": 28}, "interband_ε2": {"0.5 eV": 36, "0.75 eV": 40, "1 eV": 34, "1.25 eV": 29, "1.5 eV": 30, "2 eV": 26, "3 eV": 13, "5 eV": 5.9}, "plasmonic_quality_−ε1/ε2_at_633_nm": 0.48, "colour_CIELAB": {"L*": 85, "a*": 1, "b*": 4, "C*": 5}, "sunlight_absorbed_by_an_opaque_piece_percent": 31, "daylight_through_a_10_nm_film_percent": 19, "width_of_hyperbolic_range_eV": 0.0, "absorption_of_a_small_sphere_in_water_um2_per_um3": {"400 to 700 nm": 14, "700 to 1350 nm": 4.0}, "mean_interband_ε2_from_800_to_2500_nm": 34}, "structure": {"cell": {"a": 2.639, "c": 6.292}, "sites": [["Ir", "1a", 0, 0, 0], ["Cu", "2d", "1/3", "2/3", 0.342]], "relaxed_in": "r²SCAN", "starting_structure": "a calculated one from the Alexandria database"}, "ground_state": {"method": "r²SCAN", "program": "dft", "energy_above_hull_meV_per_atom": 56, "magnetic_order": "none"}, "notes_on_the_results": {"notes": ["The free electrons' plasma energy is 6.74 eV (7.0 across c and 6.1 along c). The plasmon is given for light polarised across c, where the crystal conducts best. That polarisation's ε₁ first rises through zero at 10.07 eV, but with an ε₂ of 2.8 that is too damped to count as a plasmon. With such a loss a zero counts only if its width is under a fifth of its energy, and this one's width is 4.98 eV. The lowest zero that is sharp, or has little loss, is the plasmon at 20.20 eV.", "For light polarised across c, the ε₂ of the transitions between bands is already over 1 at 0.3 eV, the lowest energy that is looked at, so no onset is given. A clear window, in which it stays under 1 just above the plasmon, is looked for only where the plasmon lies under 5 eV.", "The absorption of a small sphere of it in water has no strong, clear peak between 0.5 and 5 eV, but rises to 86 μm² per μm³ by 5 eV. The sphere's plasmon needs ε₁ near −3.5 and a small ε₂.", "The remaining notes are on the crystal's structure and ground state.", "Spin–orbit coupling takes the ground state's density of states at the Fermi level from 0.65 to 0.79 per eV per atom."]}, "run_times": {"this_property": ["r²SCAN single point with independent-particle optics (3 atoms, 1,792 k-points, 47 bands, k·p interpolation between the k-points): 42 s on 4 vCPUs (Intel Xeon)."]}}